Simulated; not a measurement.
{"formula": "SrAs3", "space_group": "C2/m", "property": "orbital make-up of the electronic states", "method": {"name": "r²SCAN+rVV10, with Löwdin's projections of the states", "program": "our DFT code", "known_error": "In our tests on 61 crystals, our DFT code and VASP agreed within 0.05 eV on a centre and 1 point on a share nine times in ten, but another choice of orbitals often changes a share by 10 to 60% of itself, and typically moves a centre by 0.1 eV, or by 0.3 for an early metal's d and 0.7 for a metal's p."}, "notes": ["Our DFT code projects the states on free atoms' orbitals, made orthogonal by Löwdin's method, and our own script averages over energy, so counts and shares are approximate.", "A shell's centre is the mean energy of the middle 80% of its filled states, over all its element's atoms, and its marks are the means around their 10% and 90% points. Its count includes its share of the bonds, so a formally empty shell has one too.", "Energies are from the valence-band top, and states are counted down to −17 eV. A shell may have gaps between its marks, so its centre is a mean and needn't be a level. Weight in a distant band can pull a mark far out, and the centre too.", "The shares of the highest filled and the lowest empty state are means over any states that are degenerate with them. Those within 0.3 eV can differ, since a flatter band nearby can outweigh that state.", "The rest of the states lies in shells that aren't named, such as most elements' outer s, or in no orbital, as between the atoms. Most metals' empty p shells aren't projected on, so their neighbours' counts and shares take in part of that weight.", "The empty d shell of Sr is projected on for the shares, and not for the counts.", "The d shell of Sr is wide enough to take in part of the neighbours' states, so its weight in the filled states can be too high.", "The remaining notes are on the crystal's structure and ground state.", "A crystal with this formula and space group has been made, but this one began from another, predicted structure, and needn't have the same arrangement of atoms."], "caution": "The crystal's structure or ground state is in some doubt; see the notes after the results.", "values": {"filled_shells": {"As 4s": {"electrons_per_atom": 1.7, "centre_eV": -10.98, "lower_mark_eV": -14.0, "upper_mark_eV": -5.7}, "As 4p": {"electrons_per_atom": 3.7, "centre_eV": -3.23, "lower_mark_eV": -7.9, "upper_mark_eV": -1.0}}, "shares_within_0.3_eV_of_the_valence_band_top_percent": {"As 4p": 83, "Sr 4d": 12, "As 4s": 3, "the rest": 2}, "shares_within_0.3_eV_of_the_conduction_band_bottom_percent": {"As 4p": 62, "As 4s": 17, "Sr 4d": 15, "the rest": 6}, "shares_of_the_highest_filled_state_percent": {"As 4p": 80, "Sr 4d": 11, "As 4s": 7, "the rest": 2}, "shares_of_the_lowest_empty_state_percent": {"As 4p": 58, "As 4s": 19, "Sr 4d": 17, "the rest": 6}}, "structure": {"cell": {"a": 11.94, "b": 7.803, "c": 8.893, "beta": 102.6}, "sites": [["Sr", "4i", 0.0354, 0, 0.2416], ["Sr", "4i", 0.2931, 0, 0.7297], ["As", "4i", 0.3138, 0, 0.3356], ["As", "4i", 0.4289, 0, 0.1385], ["As", "8j", 0.1041, 0.2517, 0.518], ["As", "8j", 0.1466, 0.2364, 0.9944]], "relaxed_in": "r²SCAN+rVV10", "starting_structure": "a guess, made by putting other elements into another crystal's structure, and relaxing or resizing it with learned potentials"}, "ground_state": {"method": "r²SCAN+rVV10", "program": "our DFT code", "energy_above_hull_meV_per_atom": 19, "magnetic_order": "none"}, "notes_on_the_results": {"notes": ["The remaining notes are on the crystal's structure and ground state.", "The crystal lies 19 meV per atom above another structure of this formula, one from the Materials Project in space group C2/m too but with its atoms arranged differently.", "In r²SCAN+rVV10, a gap as narrow as this crystal's is often half the real one, or less."]}, "run_times": {"this_property": ["Our DFT code, r²SCAN+rVV10 single point with density of states, 2 runs (16 atoms, 100 k-points, 567-point k-mesh for the density of states): 62 to 64 s each on 16 vCPUs (AMD EPYC).", "Of these, the runs added for the analysis of the shells (methods run: r²SCAN+rVV10) used 17 vCPU-minutes.", "Of these, the runs added for the analysis of the band edges (methods run: r²SCAN+rVV10) used 17 vCPU-minutes.", "A calculation may also rest on runs that weren't added for it."]}}